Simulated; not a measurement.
{"formula": "EuAg2SnS4", "space_group": "I222", "property": "band gap", "method": {"name": "HSE06, without phonons or spin–orbit coupling", "program": "our DFT code", "known_error": "In our tests on three rock-salt chalcogenides of divalent europium, HSE06's gap was 1 to 1.5 eV narrower than the measured one, and we have no test on its other compounds."}, "notes": ["Whether the gap is direct is judged in the zone of the magnetic cell, which is twice as large as the crystal's primitive cell and folds its bands.", "With divalent europium this gap depends on the code: VASP's is usually about 0.3 eV narrower than our DFT code's.", "HSE06 with spin–orbit coupling isn't set up here for magnets.", "Spin–orbit coupling, which is left out, may change this gap.", "The remaining notes are on the crystal's structure and ground state.", "r²SCAN can make the volume of a compound of divalent Eu 5% too small.", "r²SCAN puts europium's filled 4f states too high, so the real gap may be much wider than r²SCAN's.", "The ground state's two gaps alone don't show whether spin–orbit coupling has inverted the bands.", "r²SCAN can choose the wrong magnetic order, or give one to a crystal that really has none."], "caution": "The crystal's structure or ground state is in some doubt; see the notes after the results.", "structure": {"cell": {"a": 6.927, "b": 7.088, "c": 7.686}, "sites": [["Ag", "4i", 0, 0, 0.3063], ["Eu", "2b", 0.5, 0, 0], ["Sn", "2d", 0, 0.5, 0], ["S", "8k", 0.2018, 0.3049, 0.1801]], "relaxed_in": "r²SCAN", "starting_structure": "a calculated one from the Open Quantum Materials Database"}, "values": {"band_gap_eV": 1.02, "gap_type": "direct", "least_direct_gap_eV": 1.02, "band_gap_with_spin_orbit_eV": null}, "ground_state": {"method": "r²SCAN", "program": "our DFT code", "energy_above_hull_meV_per_atom": 42, "band_gap_eV": 0.27, "band_gap_with_spin_orbit_eV": 0.08, "magnetic_order": "antiferromagnetic", "kind_of_order_is_decided_in_this_method": false}, "notes_on_the_results": {"notes": ["The remaining notes are on the crystal's structure and ground state.", "The magnetic order is undecided, since the lowest states are too close to rank with confidence."]}, "run_times": {"this_property": ["Our DFT code, HSE06 single point with band energies (16 atoms, 3×3×3 k-mesh, bands at 7 k-points, spin-polarised): 69 s on 16 vCPUs (Intel Xeon)."]}}